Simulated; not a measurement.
{"formula": "Ni2Pd9Cu", "space_group": "P4/mmm", "property": "magnetic ground state among collinear orders", "method": {"name": "r²SCAN", "program": "dft", "known_error": "On metals of V to Ni other than oxides and halides in our tests, it told rightly whether a magnet has a net moment or is an antiferromagnet in 82 of 96, made strong magnets' net moments 14% too large on average, and gave moments to 13 of 22 that have no magnetic order. Its competing phases and elements may have used any of our builds. Put on one zero, their energies agreed within 0.13 meV per atom in nine of ten, but about one magnetic run in fifty ended in another state."}, "notes": ["The moments are spins alone, and a site's is that within a sphere whose radius is about 0.4 of its atom's shortest bond.", "A label such as Pd1 counts that element's sites, in the structure's order.", "Moments that are too large can reverse the polarisation's sign, as they do in iron.", "In our tests r²SCAN made most magnetic metals' net moments too large, a few by over half. A weak moment can be several times too large, and even a large one may not be real."], "caution": "Some of these results are doubtful; see the notes after them.", "values": {"magnetic_order": "ferromagnetic", "kind_of_order_is_decided_in_this_method": false, "net_moment_μB_per_formula_unit": 4.63, "magnetisation_T": 0.32, "site_moments_μB": {"Ni": 1.18, "Pd1": 0.23, "Pd2": 0.33, "Pd3": 0.29, "Pd4": [0.3, 0.26]}, "spin_polarisation_at_fermi_level_percent": -42, "list_of_orders_from_another_structure_or_filling": [{"order": "spins opposed in none of the Ni–Ni pairs at 3.81 Å, 1/4 at 3.83 Å and none at 7.67 Å", "energy_meV_per_magnetic_atom": -24}, {"order": "parallel spins", "energy_meV_per_magnetic_atom": 0}, {"order": "spins opposed in all of the Ni–Ni pairs at 3.81 Å, half at 3.83 Å and all at 7.67 Å", "energy_meV_per_magnetic_atom": 39}, {"order": "spins opposed in all of the Ni–Ni pairs at 3.81 Å, half at 3.83 Å and none at 7.67 Å", "energy_meV_per_magnetic_atom": 39}]}, "structure": {"cell": {"a": 3.841, "c": 11.498}, "sites": [["Ni", "2g", 0, 0, 0.3323], ["Pd", "1c", 0.5, 0.5, 0], ["Pd", "2e", 0, 0.5, 0.5], ["Pd", "2h", 0.5, 0.5, 0.334], ["Pd", "4i", 0, 0.5, 0.1678], ["Cu", "1a", 0, 0, 0]], "relaxed_in": "r²SCAN", "starting_structure": "a calculated one from the Alexandria database"}, "ground_state": {"method": "r²SCAN", "program": "dft", "energy_above_hull_meV_per_atom": 29}, "notes_on_the_results": {"notes": ["Opposed spins lay about as low or lower in the rougher runs, and that order may not have been relaxed in the structure by which parallel spins then gained, so the kind of order isn't decided.", "By their coarse meshes of k-points, the list's energies can be several meV off.", "The polarisation is averaged over about 0.1 eV, and is negative since it favours the minority spin.", "This is the lowest state found from 15 collinear starts. The list's distances and energies, per Ni, are from rougher runs with fewer k-points, on the structure to which parallel spins first relaxed. With the two compared states relaxed and with the full k-points, the best other state of short period (spins opposed in all of the pairs at 3.81 Å, half at 3.83 Å and all at 7.67 Å) lies 88 meV per Ni higher. An order that turns over less often, as with two layers up and two down, or unevenly, as with one spin in four, lies closer to parallel spins, at +33 meV per Ni with the full k-points, but isn't counted as the best other state. The list leaves out further states, from +40 up.", "Parallel spins gain 62 meV per Ni by a distortion that changes the crystal's symmetry, to which an opposed order led.", "A distortion to a lower symmetry strains the crystal by up to 0.3% and shifts atoms by up to 0.02 Å, which is averaged out in the structure that is given.", "Another order, which lay 39 meV per Ni above parallel spins in the rougher runs, has no final run on this state's structure. So their lead may be smaller.", "The list is from before parallel spins gained 62 meV per Ni, so its differences hold much of that gain, and aren't couplings of the spins."]}}